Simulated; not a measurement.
{"series": "Core levels after adsorption of the compounds MF6 on bare MgO(100)", "what_changes": "the central atom M", "about": "These values are gathered from the members' own records, and the series may have further members that aren't given here. A pair of members is compared in the methods that have both. The methods disagree on it if two put it in opposite orders, each by more than any stated margin, and it's otherwise too close to tell if one is within that margin. Signs are counted likewise. A percentage is null where the mean size is within the margin. Agreement between methods doesn't show that they're right.", "quantities": [{"quantity": "F 1s binding energy from the clean face's vacuum level, in eV", "methods_and_checks": ["Plane-wave PAW DFT in VASP 6.6.1, as the difference of total energies with and without a core hole, corrected on a surface for the hole's periodic images. Each functional takes the same structure, which r²SCAN+rVV10 in our DFT code relaxed, mostly from a learned potential's proposal. Each element's binding energies are tied to one measured line, so the functionals' agreement on their size shows little, and it's their changes between members that test them. The runs have a frozen core, and on our test molecules r²SCAN's 2p shifts of Al, Si, P and S were on average 6 to 7% larger than all-electron PySCF's, by up to 0.6 eV, and some metals' were off by as large a share or more. A small shift whose initial- and final-state parts nearly cancel can be off by a larger one. A member with unlike atoms of an element gives the sort that its note names. Unless the quantity names an element, that atom can be of another element from one member to the next, as the one that binds comes first. Outside metals each face has its own zero, its vacuum level, so a change of binding energy between faces includes that of their potentials, and spectra wouldn't show it as it stands. Members can differ in their site and coverage, and their own records have the known errors."], "members": [{"member": "MoF6", "note": "1s of F in MoF6, bonded to Mo, and to Mg of the surface; its own record has a doubt; its sort is unchecked against measurements. Its energy was slow to settle, probably as electrons drifted into a level that the hole pulls down, so every functional's value may include some or all of that transfer. Its values, but for PBEsol's, are from a second start, which stops sooner, with less transfer of electrons, and where a transfer is real the first may be the better.", "r²SCAN": 689.93, "HSE06": 690.03, "PBEsol": 689.87}, {"member": "WF6", "note": "1s of F in WF6, bonded to W, and to Mg of the surface; its own record has a doubt; its sort is unchecked against measurements. Its energy was slow to settle, probably as electrons drifted into a level that the hole pulls down, so every functional's value may include some or all of that transfer.", "r²SCAN": 690.5, "HSE06": 690.52, "PBEsol": 690.47}], "agreement": {"margin": 0.1, "all methods": {"on_each_member's_sign": {"agree": 2, "disagree": 0}, "on_each_pair's_order": {"agree": 1, "disagree": 0}}, "HSE06 against r²SCAN": {"on_each_member's_sign": {"agree": 2, "disagree": 0}, "on_each_pair's_order": {"agree": 1, "disagree": 0}, "mean_difference": 0.06, "mean_absolute_difference_as_percent_of_the_mean_size": 0.0, "mean_absolute_difference_in_changes_between_members_as_percent_of_their_mean_size": 14.0}, "PBEsol against r²SCAN": {"on_each_member's_sign": {"agree": 2, "disagree": 0}, "on_each_pair's_order": {"agree": 1, "disagree": 0}, "mean_difference": -0.045, "mean_absolute_difference_as_percent_of_the_mean_size": 0.0, "mean_absolute_difference_in_changes_between_members_as_percent_of_their_mean_size": 5.3}}}, {"quantity": "shift from the substrate's own line, of a surface atom that the species has changed, in eV", "methods_and_checks": ["Plane-wave PAW DFT in VASP 6.6.1, as the difference of total energies with and without a core hole, corrected on a surface for the hole's periodic images. Each functional takes the same structure, which r²SCAN+rVV10 in our DFT code relaxed, mostly from a learned potential's proposal. Each element's binding energies are tied to one measured line, so the functionals' agreement on their size shows little, and it's their changes between members that test them. The runs have a frozen core, and on our test molecules r²SCAN's 2p shifts of Al, Si, P and S were on average 6 to 7% larger than all-electron PySCF's, by up to 0.6 eV, and some metals' were off by as large a share or more. A small shift whose initial- and final-state parts nearly cancel can be off by a larger one. A member with unlike atoms of an element gives the sort that its note names. Unless the quantity names an element, that atom can be of another element from one member to the next, as the one that binds comes first. Outside metals each face has its own zero, its vacuum level, so a change of binding energy between faces includes that of their potentials, and spectra wouldn't show it as it stands. Members can differ in their site and coverage, and their own records have the known errors."], "members": [{"member": "MoF6", "note": "2p3/2 of surface Mg bonded to 5 O, and to F of the species; its sort is unchecked against measurements", "r²SCAN": 0.75, "HSE06": 0.84, "PBEsol": 0.73}, {"member": "WF6", "note": "2p3/2 of surface Mg bonded to 5 O, and to F of the species; its sort is unchecked against measurements", "r²SCAN": 0.81, "HSE06": 0.88, "PBEsol": 0.79}], "agreement": {"margin": 0.1, "all methods": {"on_each_member's_sign": {"agree": 2, "disagree": 0}, "on_each_pair's_order": {"agree": 0, "disagree": 0, "too_close_to_tell": 1}}, "HSE06 against r²SCAN": {"on_each_member's_sign": {"agree": 2, "disagree": 0}, "on_each_pair's_order": {"agree": 0, "disagree": 0, "too_close_to_tell": 1}, "mean_difference": 0.08, "mean_absolute_difference_as_percent_of_the_mean_size": 10.3, "mean_absolute_difference_in_changes_between_members_as_percent_of_their_mean_size": null}, "PBEsol against r²SCAN": {"on_each_member's_sign": {"agree": 2, "disagree": 0}, "on_each_pair's_order": {"agree": 0, "disagree": 0, "too_close_to_tell": 1}, "mean_difference": -0.02, "mean_absolute_difference_as_percent_of_the_mean_size": 2.6, "mean_absolute_difference_in_changes_between_members_as_percent_of_their_mean_size": null}}}]}